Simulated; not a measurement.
{"formula": "Cs2Pb3Br8", "space_group": "C2/m", "property": "refractive index and optical absorption", "method": {"name": "r²SCAN+rVV10 by independent particles, moved to HSE06's gap, without excitons, local fields, phonons or spin–orbit coupling", "program": "dft", "known_error": "In our tests on 54 crystals with direct gaps over 1.2 eV, it missed the refractive index measured below the gap by 3% on average, while Abbe numbers were about a quarter too high, and absorption near the edge was often only half the measured."}, "notes": ["If p, d or f levels of Pb form a band edge, spin–orbit coupling mixes them, which can brighten a weak or forbidden transition, though not one that parity forbids, and can shrink the spread between polarisations.", "The onsets share the error of HSE06's gap. In our tests on ten halides of Tl or Pb, HSE06 without spin–orbit coupling missed the measured gap by 0.3 eV on average, either way.", "In our tests on five halides of Tl or Pb, HSE06's gap with the coupling was 0.4 to 1.0 eV narrower than the measured one.", "Coordinates of k are in the reciprocal axes of the conventional cell.", "The remaining notes are on the crystal's structure and ground state.", "Without spin–orbit coupling, the gap in r²SCAN+rVV10 of a halide of Tl or Pb is typically about 10% too narrow.", "With spin–orbit coupling a gap in r²SCAN+rVV10 is usually too narrow, so it needn't be nearer the real one than the gap without."], "caution": "Some of these results are doubtful; see the notes after them.", "structure": {"cell": {"a": 17.147, "b": 8.809, "c": 7.783, "beta": 107.71}, "sites": [["Cs", "4i", 0.2636, 0, 0.8246], ["Pb", "2a", 0, 0, 0], ["Pb", "4h", 0, 0.2573, 0.5], ["Br", "4i", 0.106, 0, 0.3949], ["Br", "4i", 0.3862, 0, 0.5319], ["Br", "8j", 0.1024, 0.2368, 0.891]], "relaxed_in": "r²SCAN+rVV10", "starting_structure": "a calculated one from the Alexandria database"}, "values": {"refractive_index_at_long_wavelengths": 1.9, "electronic_permittivity": 3.61, "refractive_index_at_589_nm": 1.97, "refractive_index_at_589_nm_by_polarisation": {"along a": 1.95, "along b": 1.98, "perpendicular to the ab plane": 1.98}, "birefringence_at_long_wavelengths": 0.017, "birefringence_at_589_nm": 0.021, "abbe_number": 18, "onset_of_direct_absorption_at_1_per_μm_eV": 4.24, "onset_above_band_gap_eV": 0.32, "onset_of_direct_absorption_at_10_per_μm_eV": 4.57, "direct_absorption_at_589_nm_per_μm": 0, "efficiency_of_an_ideal_solar_cell_0.5_μm_thick_by_direct_absorption_percent": 0.0}, "ground_state": {"method": "r²SCAN+rVV10", "program": "dft", "energy_above_hull_meV_per_atom": 65, "magnetic_order": "none"}, "notes_on_the_results": {"notes": ["Every transition is moved up by 0.49 eV, which makes the least direct gap 3.91 eV, as in HSE06. That is also its band gap.", "The transition across r²SCAN+rVV10's least direct gap, at the zone-boundary point k = (1, 0, 0), is weak: its Kane energy 2|p|²/m is 0.09 eV, as a mean over polarisations. The first transition at that point whose mean Kane energy is 1 eV or more lies 0.87 eV higher.", "Direct absorption that is under 1 per μm, but can still matter in a thick piece, begins at the least direct gap of 3.91 eV.", "Some polarisation reaches 1 per μm at 4.20 eV, and at 4.41 eV all of them do, a spread of 0.21 eV. The first polarisation lies nearly perpendicular to the bc plane and the last along b, 90° apart.", "Up to 11 eV, the mean ε₂, smoothed by 0.1 eV, has a peak of 8.1 at 5.7 eV.", "Spin–orbit coupling, which is left out, narrows the least direct gap by 0.51 eV, and may move the onsets by as much."]}, "run_times": {"this_property": ["HSE06 single point with band energies (13 atoms, 12 k-points, bands at 6 k-points): 28 s on 16 vCPUs (Intel Xeon).", "r²SCAN+rVV10 single point with independent-particle optics (13 atoms, 32 k-points, 151 bands, k·p interpolation between the k-points): 3.4 min on 4 vCPUs (Intel Xeon).", "r²SCAN+rVV10 single point with independent-particle optics (13 atoms, 32 k-points, 1 k-point for the optics, 36 empty bands): 83 s on 4 vCPUs (Intel Xeon).", "Together these used 26 vCPU-minutes."]}}